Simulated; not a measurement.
{"property": "core-level binding energies and their shifts (XPS)", "surface": "bare zinc-blende ZnS(110)", "species": "MoO2Cl2 (dichlorodioxomolybdenum), adsorbed whole. Its Mo is bonded to 1 S of the surface; 2 of its O are each bonded to 1 Zn of the surface.", "structure_from": "r²SCAN+rVV10 in our DFT code relaxed it, after a search with a learned potential. It's the lowest structure found in which the adsorbate stays whole, and its reactions, which may lead lower, weren't searched for. In that functional it lies at -1.20 eV from the clean slab and the free adsorbate.", "series": ["Core levels after adsorption of MoO2Cl2 on the bare (110) faces of zinc-blende semiconductors, changing the compound"], "slab": "The slab was cut from the bulk crystal, with 5 atomic layers and a bare, relaxed back. The lowest 2 are held. Here its cell has 30 Zn, 30 S, Mo, 2 O and 2 Cl in all, on 1.22 nm², which makes 0.82 of the added species per nm².", "definition": "A binding energy is the energy that takes one electron out of that atom's core shell, with the other electrons relaxed and the nuclei held, as in the main line of an X-ray photoelectron spectrum (XPS). It counts from the clean face's vacuum level, with the substrate's own lines held where they are on the clean face, as spectra are aligned in practice. A measured spectrum counts from the sample's Fermi level, and so lies several eV lower, so it's the distances between the lines here, the substrate's included, that compare with one. A shift is this line less the other, so that a positive one is a higher binding energy. Its initial-state part is the change in the depth of the shell's Kohn–Sham level without a hole, and its final-state part is the rest, which is negative where the hole is better screened. Satellites, multiplets and vibrations are left out.", "method": "Plane-wave PAW DFT in VASP 6.6.1, in r²SCAN, HSE06 and PBEsol, all on that one structure, with a cutoff of 450 eV, real-space projectors, Gaussian smearing of 0.05 eV, a shifted 2×2 mesh, and the Coulomb kernel cut off across the vacuum. The PAW files are Zn, S_GW, Mo_sv, O and Cl_GW. Each energy is the difference of two self-consistent total energies, with and without the hole (ΔSCF). The hole is spherical and has no spin, and the rest of the core is frozen. The runs have no spin. The electron leaves the slab. Our own classical correction turns the thin slab, with a hole in every cell, into a thick solid with one hole. It treats the hole as a charge in a layered dielectric (after Komsa and Pasquarello, Phys. Rev. Lett. 110, 095505, 2013), whose permittivity is the slab's own answer to a field in r²SCAN. With a hole the bands' fillings are held, with few or no empty bands, so VASP's warnings of too few bands and of their order are expected. The energy is minimised until a step gains under 3 meV, or for at most 16 steps (twice, if those still gain over 30), in PBEsol from the ground state's orbitals, and then in each other functional from the last one's. That aims at the state which grows out of the ground state, though where the hole pulls an empty level down, electrons can drift into it. HSE06 took one point of that mesh, plus r²SCAN's change from there to the whole mesh. Charges are Bader's, from critic2, and count the hole's own. They're only a rough guide to a shift, since a hole makes its atom's basin swell, and the border between two atoms of one element moves easily. So a species' gain of Bader electrons overstates what the hole draws from the slab, most of all where its atom is bonded to the surface. A bond here is a distance within about 0.4 Å of the sum of two covalent radii.", "scale": "", "known_errors": "Our lab check was on bare and ended faces of Si, Ge, diamond and SiC, small organic molecules on Si and Ge, and bare III–V faces. r²SCAN missed 31 measured shifts between two lines of one element in one sample by 0.12 eV on average, or 25% of their mean size (HSE06 by 0.12 eV and PBEsol by 0.14 eV), and by 0.6 at most, and had the right sign in 24 of the 25 of 0.2 eV or more. It missed 6 distances between lines of unlike elements by 0.17 eV on average, or 0.06% (HSE06 by 0.16 eV and PBEsol by 0.24 eV), and by 0.3 at most. In a change of those from one species or surface to another it missed by 0.23 eV, or 25% of the changes' mean size. That met our own marks. It had no case like this one, with such a species on this sort of substrate, so these values' errors may be larger. A transition metal's own line in a compound is less sure: r²SCAN missed 6 measured shifts of Ti, Cr, Fe and Co between gases by 0.45 eV on average, or 18% (HSE06 by 0.30 eV). The scale of Mo and Zn is set in a metallic crystal, and carries over to other materials less well. On such scales r²SCAN's binding energies of gases were off from measurements by -0.1 to +0.1 eV for Sn, -1.2 to -0.3 eV for Ti, -1.1 to -0.3 eV for Cr, +0.3 to +0.4 eV for Fe and +0.2 to +0.9 eV for Co (at most 0.3%), and no other element was tested. A distance between such a line and another element's has that error too, and shifts between like compounds should be surer. On the molecules by which we chose the PAW files, r²SCAN's shifts differed on average from those of all-electron PySCF, whose whole core relaxes, by 0.17 eV for Mo (3%; 4 molecules; 0.04 eV in the final-state part alone), 0.03 eV for O (2%; 8 molecules; 0.05 eV in the final-state part alone), 0.09 eV for Cl (3%; 7 molecules; 0.03 eV in the final-state part alone), 0.14 eV for Zn (6%; 3 molecules; 0.29 eV in the final-state part alone) and 0.29 eV for S (6%; 6 molecules; 0.05 eV in the final-state part alone). In tests on a few insulators and semiconductors, a line moved by 0.03 eV on average and 0.16 at most with the holes twice as far apart, at the same coverage (21 holes, in PBEsol); by 0.03 eV on average and 0.10 at most with a thicker slab (9 holes, in PBEsol); by 0.01 eV on average and 0.08 at most with a finer k-mesh (15 holes, in PBEsol); by 0.03 eV on average and 0.13 at most with a cutoff of 600 eV and exact projectors (9 holes, in r²SCAN). Between our thin slabs of one compound, the distance of the substrate's own lines from each other varies by up to about 0.4 eV (0.7 in SrTiO₃). No shift of a surface species from a free molecule was checked against measurements, and such a one also has the error of the face's vacuum level. The lines are for this coverage, and include the field of the species in the other cells. In three PBEsol tests outside metals, a quarter of the coverage moved a line by 0.14 to 0.37 eV, or 14 to 27% of the species' change to the vacuum level. A line also depends on its structure: bonds 0.02 Å shorter moved one molecule's Hf 4f by 0.22 eV.", "substrate": {"about": "Its own lines are of a hole on one atom near the clean slab's middle, which is only 4 Å under its outermost atoms, moved by their initial-state shifts to the mean of that element's atoms there.", "binding_energy_eV": {"Zn 2p3/2": {"r²SCAN": 1027.33, "HSE06": 1027.37, "PBEsol": 1027.2}, "S 2p3/2": {"r²SCAN": 167.08, "HSE06": 167.06, "PBEsol": 167.17}}, "electronic_permittivity_in_the_slab's_middle_in_r²SCAN": 5.6, "change_of_the_vacuum_level_from_the_clean_face's_in_r²SCAN_eV": 0.07}, "lines": [{"line": "Mo 3d5/2", "atom": "Mo1", "which_is": "Mo in MoO2Cl2, bonded to 2 O and 2 Cl, and to S of the surface", "atoms_like_it_with_itself": 1, "bond_lengths_ang": {"O": [1.71, 1.71], "Cl": [2.27, 2.31], "surface S": [2.67]}, "height_over_the_clean_face's_outermost_heavy_atom_ang": 1.8, "doubt": "Its energy was slow to settle, probably as electrons drifted into a level that the hole pulls down. So every functional's value may include some or all of that transfer, and a measured line may be split, or lie higher. The functionals differ by over 1 eV, which is far more than usual.", "binding_energy_eV": {"r²SCAN": 237.39, "HSE06": 238.3, "PBEsol": 236.83}, "shifts": [{"from": "free MoO2Cl2's Mo bonded to 2 O and 2 Cl", "eV": {"r²SCAN": -2.22, "HSE06": -1.98, "PBEsol": -2.31}, "initial-state_part_in_r²SCAN_eV": 0.66, "final-state_part_in_r²SCAN_eV": -2.88}], "in_r²SCAN": {"bader_charge_without_and_with_the_hole_e": [2.43, 2.04], "species'_gain_of_bader_electrons_with_the_hole": 0.72, "correction_for_the_hole's_images_already_included_eV": 2.38}}, {"line": "O 1s", "atom": "O2", "which_is": "O in MoO2Cl2, bonded to Mo, and to Zn of the surface", "atoms_like_it_with_itself": 2, "bond_lengths_ang": {"Mo": [1.71], "surface Zn": [2.18]}, "height_over_the_clean_face's_outermost_heavy_atom_ang": 1.1, "doubt": "Its energy was slow to settle, probably as electrons drifted into a level that the hole pulls down. So every functional's value may include some or all of that transfer, and a measured line may be split, or lie higher. ", "binding_energy_eV": {"r²SCAN": 536.72, "HSE06": 536.87, "PBEsol": 536.78}, "shifts": [{"from": "free MoO2Cl2's O bonded to Mo", "eV": {"r²SCAN": -1.67, "HSE06": -1.57, "PBEsol": -1.69}, "initial-state_part_in_r²SCAN_eV": 0.49, "final-state_part_in_r²SCAN_eV": -2.16}], "in_r²SCAN": {"bader_charge_without_and_with_the_hole_e": [-0.86, -0.61], "species'_gain_of_bader_electrons_with_the_hole": 0.46, "correction_for_the_hole's_images_already_included_eV": 2.48}}, {"line": "Cl 2p3/2", "atom": "Cl3", "which_is": "Cl in MoO2Cl2, bonded to Mo", "atoms_like_it_with_itself": 2, "bond_lengths_ang": {"Mo": [2.31]}, "height_over_the_clean_face's_outermost_heavy_atom_ang": 3.0, "doubt": "Its energy was slow to settle, probably as electrons drifted into a level that the hole pulls down. So every functional's value may include some or all of that transfer, and a measured line may be split, or lie higher. ", "binding_energy_eV": {"r²SCAN": 204.31, "HSE06": 204.44, "PBEsol": 204.27}, "shifts": [{"from": "free MoO2Cl2's Cl bonded to Mo", "eV": {"r²SCAN": -2.23, "HSE06": -2.15, "PBEsol": -2.3}, "initial-state_part_in_r²SCAN_eV": -0.5, "final-state_part_in_r²SCAN_eV": -1.73}], "in_r²SCAN": {"bader_charge_without_and_with_the_hole_e": [-0.51, 0.09], "species'_gain_of_bader_electrons_with_the_hole": 0.33, "range_of_the_like_atoms'_initial-state_shifts_from_this_one_eV": [0.0, 0.19], "correction_for_the_hole's_images_already_included_eV": 2.73}}, {"line": "Zn 2p3/2", "atom": "Zn4", "which_is": "surface Zn bonded to 3 S, and to O of the species", "atoms_like_it_with_itself": 2, "bond_lengths_ang": {"S": [2.27, 2.28, 2.32], "species O": [2.18]}, "height_over_the_clean_face's_outermost_heavy_atom_ang": -0.3, "binding_energy_eV": {"r²SCAN": 1027.19, "HSE06": 1027.23, "PBEsol": 1027.08}, "shifts": [{"from": "the substrate's own line", "eV": {"r²SCAN": -0.14, "HSE06": -0.13, "PBEsol": -0.13}, "initial-state_part_in_r²SCAN_eV": -0.4, "final-state_part_in_r²SCAN_eV": 0.26}], "in_r²SCAN": {"bader_charge_without_and_with_the_hole_e": [1.0, 1.5], "correction_for_the_hole's_images_already_included_eV": 2.41}}, {"line": "S 2p3/2", "atom": "S5", "which_is": "surface S bonded to 3 Zn, and to Mo of the species", "atoms_like_it_with_itself": 1, "bond_lengths_ang": {"Zn": [2.3, 2.3, 2.36], "species Mo": [2.67]}, "height_over_the_clean_face's_outermost_heavy_atom_ang": -0.2, "binding_energy_eV": {"r²SCAN": 167.53, "HSE06": 167.57, "PBEsol": 167.61}, "shifts": [{"from": "the substrate's own line", "eV": {"r²SCAN": 0.45, "HSE06": 0.51, "PBEsol": 0.44}, "initial-state_part_in_r²SCAN_eV": 0.44, "final-state_part_in_r²SCAN_eV": 0.01}], "in_r²SCAN": {"bader_charge_without_and_with_the_hole_e": [-0.91, -0.6], "correction_for_the_hole's_images_already_included_eV": 2.46}}], "agreement_of_the_functionals": {"shifts_whose_sign_they_agree_on": 5, "shifts_whose_sign_they_disagree_on": 0, "their_mean_span": "0.14 eV, or 10% of the shifts' mean size"}, "clean_face's_top_atoms'_binding_energies_in_r²SCAN_eV": ["S bonded to 3 Zn, 0.0 Å deep: 166.89", "Zn bonded to 3 S, 0.5 Å deep: 1027.67", "Zn bonded to 4 S, 2.0 Å deep: 1027.29"], "structure": {"about": "In Å, with z along the outward normal. The atoms with lines are numbered, and the rest of the species and the slab's nearest atoms follow.", "cell_ang": [[11.391, 0.0, 0.0], [0.0, 10.739, 0.0], [0.0, 0.0, 22.0]], "atoms": ["Mo1 0.00 0.00 0.00", "O2 1.40 -0.66 -0.73", "Cl3 0.00 1.97 1.20", "Zn4 1.85 -2.28 -2.13", "S5 0.00 1.81 -1.97", "O -1.40 -0.66 -0.73", "Cl 0.00 -1.17 1.94", "Zn -1.85 -2.28 -2.13", "S 0.00 -3.54 -1.80", "S 3.77 -3.47 -1.77", "Zn -1.99 2.90 -2.36", "Zn 1.99 2.90 -2.36", "S 1.91 -0.77 -3.89", "Zn 0.00 0.51 -3.94", "S -1.91 -0.77 -3.89", "Zn 0.00 -4.73 -3.73", "Zn 3.78 -4.72 -3.70"]}, "run_times": ["the ground state of a slab in VASP, in PBEsol and then r²SCAN, with its answer to a field (65 atoms): 707 s on 16 vCPUs (AMD EPYC).", "the ground state of a slab in VASP, in PBEsol and then r²SCAN and then HSE06 (65 atoms): 1,226 s on 16 vCPUs (AMD EPYC).", "a core hole of a slab in VASP, in PBEsol and then r²SCAN, 5 runs (65 atoms): 327 to 533 s each on 16 vCPUs (AMD EPYC, Intel Xeon).", "a core hole of a slab in VASP, in PBEsol and then r²SCAN and then HSE06, 5 runs (65 atoms): 765 to 1,167 s each on 16 vCPUs (AMD EPYC, Intel Xeon)."]}